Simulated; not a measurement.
{"property": "adsorption energy", "adsorbate": "SiH4", "adsorbate_name": "silane", "adsorbate_formula": "H4Si", "surface": "α-cristobalite SiO₂(101) with 4.9 single silanols per nm²", "series": ["Adsorption of the hydrides of Si, P, S and Cl on α-cristobalite SiO₂(101) with 4.9 single silanols per nm², changing the element", "Adsorption of the chlorosilanes on α-cristobalite SiO₂(101) with 4.9 single silanols per nm², changing the number of Cl", "Adsorption of the methylsilanes on α-cristobalite SiO₂(101) with 4.9 single silanols per nm², changing the number of methyl groups", "Adsorption of the dimethylaminosilanes on α-cristobalite SiO₂(101) with 4.9 single silanols per nm², changing the number of amino groups", "Adsorption of the silanes on α-cristobalite SiO₂(101) with 4.9 single silanols per nm², changing the number of Si", "Adsorption of SiHx on α-cristobalite SiO₂(101) with 4.9 single silanols per nm², changing the number of H", "Adsorption of the compounds SiX4 on α-cristobalite SiO₂(101) with 4.9 single silanols per nm², changing the ligands", "Adsorption of the compounds MH4 on α-cristobalite SiO₂(101) with 4.9 single silanols per nm², changing the central atom M", "Adsorption of SiH4 on hydroxylated crystalline oxides, changing the oxide", "Adsorption of SiH4 on hydroxylated SiO₂, changing its form and face", "Adsorption of SiH4 on the metals, nitrides and oxides that meet in selective deposition, changing the surface", "Adsorption of SiH4 on α-cristobalite SiO₂(101), changing how the surface is ended"], "definition": "The energy of the slab with one adsorbate, less those of the relaxed clean slab and the free adsorbate, so that a negative one means binding. It has no zero-point, thermal or spin–orbit term.", "method": "Plane-wave PAW DFT, with a dipole correction and Gaussian smearing of 0.01 eV, extrapolated to none. r²SCAN+rVV10 relaxed the slabs at a cutoff of 570 eV with the Γ point. rev-vdW-DF2, RPBE-D3, HSE06-D3 and ωB97M-V are self-consistent single points on those structures, at 510 eV (570 for ωB97M-V). D3 is the dftd3 library's, with zero damping for RPBE and Becke–Johnson damping for HSE06. The free adsorbate is in a box, at Γ. The DFT code's cutoffs are the middle of a smooth edge, and its single points have its search for lower electronic states. The slab's runs have no spin, and that with the adsorbate was tested for a magnetic state.", "slab": "The slab was cut from the bulk crystal, with two sheets of tetrahedra. Its lowest layers are held at the bulk's places, and their cut bonds are capped with H. Its top was annealed with the learned potential PET-MAD-S 1.6, and r²SCAN+rVV10 then chose among several forms. Its cell has 64 O, 32 Si and 16 H, and one adsorbate on one side, which is 0.61 per nm².", "search": "The learned potential PET-MAD with D3 and another learned potential proposed poses from 208 starts and 72 further moves. DFT took a few steps in 10 trials, and went on to relax 4. The search was for the whole molecule, and didn't look for its reactions, whose products may lie much lower. Starts were put in contact, so a barrier may lie between the gas and a structure here.", "known_errors": "Against 14 measured energies of small molecules on hydroxylated silica, r²SCAN+rVV10 failed our check. It missed them by 0.51 eV on average (95% of their mean), mostly binding too strongly, and changes between like cases by 0.30 eV (326%). The other methods' errors in the energies were 83% in rev-vdW-DF2, 78% in RPBE-D3, 101% in HSE06-D3 and 93% in ωB97M-V. All but one of those cases set a powder against the best site of a small patch of glass, which has deep hollows and strained Si. They leave out additions across a Si–O bond, by a rule made after the first results. On quartz, the one crystal, r²SCAN+rVV10's error was 5%. None of those adsorbates had Si. In 76 adsorptions of molecules on silicon and, less often, its oxide and nitride, mostly weak ones, the mean differences from our values corrected to CCSD(T) were 8% (0.05 eV) for r²SCAN+rVV10, 10% for rev-vdW-DF2, 12% for ωB97M-V, 15% for RPBE-D3 and 17% for HSE06-D3. In 70 random cases, two searches that were at least as thorough as this one differed by over 0.05 eV in five (by up to 1.2 eV, or about 50%), and in a sixth only one of them found a minimum with the molecule whole. So a lower structure is missed in a few per cent or more. In 25 cases, 1.3 to 2 times the area moved the energy by 0.02 eV on average (1%), and 0.19 at most. In 27 cases on nine crystalline faces, a slab half as thick again moved it by 0.01 eV on average (1%) and 0.08 at most, but on rutile TiO₂(110) the thickness moved it by up to 0.3 eV (12%).", "adsorption_energy_eV": {"r²SCAN+rVV10": -0.22, "rev-vdW-DF2": -0.19, "RPBE-D3": -0.19, "HSE06-D3": -0.27, "ωB97M-V": -0.24}, "agreement": "The 5 functionals agree on the sign. They span 0.08 eV, or 36% of r²SCAN+rVV10's value.", "in_r²SCAN+rVV10": {"geometry": {"about": "A bond here is a distance within 0.4 Å of the sum of two covalent radii, or 0.3 Å with H.", "binding": "No atom of it is within bonding distance of the surface, and it has no ordinary hydrogen bond.", "pair_that_comes_nearest_to_a_bond_ang": {"adsorbate Si to surface O": 3.35}, "height_of_its_lowest_Si_over_the_outermost_O_ang": 1.6, "its_most_changed_bonds_free_and_adsorbed_ang": {"Si–H": [[1.481, 1.483], [1.481, 1.483], [1.481, 1.483], [1.481, 1.482]]}, "largest_move_in_the_slab_but_for_H_ang": {"O": 0.03}, "shortest_distance_to_its_periodic_images_ang": 10.47}, "parts_of_the_energy_eV": {"straining_the_slab": 0.0, "straining_the_adsorbate": 0.0, "joining_the_two_in_those_shapes": -0.22}, "rVV10's_term_within_the_whole_eV": -0.13, "bader_charges_e": {"net_on_the_adsorbate's_atoms": 0.01}, "dipole_of_the_free_adsorbate_debye": 0.0, "shift_of_the_vacuum_level_on_adsorption_eV": 0.01, "vibrations": {"about": "Harmonic and unscaled. The slab is fixed. Modes against the surface are rough, and those under 100 cm⁻¹ aren't listed.", "free_per_cm": [2243, 2243, 2242, 2233, 977, 977, 908, 907, 907], "adsorbed_per_cm": [2239, 2233, 2230, 2224, 978, 972, 912, 906, 902, 212, 188, 145], "change_of_zero_point_energy_on_adsorption_eV": 0.04}, "structure": {"about": "In Å, from the slab's nearest atom, with z along the outward normal.", "cell_ang": [[12.857, 0.0, 0.0], [-2.052, 12.692, 0.0], [0.0, 0.0, 25.0]], "adsorbate": ["Si -0.68 -0.18 3.61", "H -1.90 -0.63 4.32", "H 0.40 0.04 4.60", "H -0.96 1.08 2.90", "H -0.26 -1.23 2.65"], "nearest_atoms_of_the_slab": ["O 0.00 0.00 0.00", "O -2.53 -0.17 0.69", "O 1.79 1.04 1.71", "O -1.35 2.17 0.09", "H -1.04 4.14 2.06", "O 1.19 -3.34 0.70", "Si -1.47 0.61 -0.26", "Si 1.55 0.38 0.23", "O -4.15 -1.89 2.02", "H -3.71 -2.71 2.23", "O -1.40 -3.48 0.26", "O -1.94 4.21 1.71", "H 2.70 1.00 2.03", "O 2.37 -1.00 0.10", "H 1.67 3.60 2.20", "Si -0.07 -4.34 0.60", "Si -2.18 3.55 0.24", "O -0.42 -5.07 2.02"]}}, "orbital_levels_from_the_vacuum_eV": {"about": "A thin slab's edges differ from a thick crystal's, and may be those of either face. An empty level within 1.2 eV of the vacuum is left out.", "r²SCAN+rVV10": {"clean_slab_over_the_whole_zone": {"highest_filled": -8.31, "lowest_empty": -1.59}, "free_adsorbate": {"highest_filled": -8.83}, "with_the_adsorbate_on_the_mesh": {"highest_filled": -8.31, "lowest_empty": -1.59, "shares_of_those_on_the_adsorbate": [0.03, 0.04]}}, "HSE06": {"clean_slab_over_the_whole_zone": {"highest_filled": -9.17, "lowest_empty": -1.4}, "free_adsorbate": {"highest_filled": -9.45}, "with_the_adsorbate_on_the_mesh": {"highest_filled": -9.12, "lowest_empty": -1.42, "shares_of_those_on_the_adsorbate": [0.65, 0.07]}}}, "runs_below": "They are those on the slab with its adsorbate, and any that ran out of memory. The references' had like inputs, and are left out with their warnings. The first steps were stopped after six on purpose, which the DFT code can call a failure.", "run_times": ["relaxations with a learned potential, and not DFT, 2 runs (117 atoms): 1 to 12 s each on one shared H100.", "anneals by molecular dynamics, and relaxations with a learned potential, and not DFT (117 atoms): 41 s on one shared H100.", "search for poses with the learned potential PET-MAD-S 1.6.0 and D3 (117 atoms): 736 s on 16 vCPUs (Intel Xeon).", "r²SCAN+rVV10 first steps from several poses in the DFT code, 3 runs (117 atoms): 95 to 184 s each on 8 vCPUs (AMD EPYC).", "r²SCAN+rVV10 relaxation, 4 runs (117 atoms): 19 to 159 s each on 8 vCPUs (AMD EPYC).", "r²SCAN+rVV10 forces at displaced structures, for vibrations, in the DFT code (117 atoms): 599 s on 8 vCPUs (AMD EPYC).", "r²SCAN+rVV10 single point, 2 runs (117 atoms): 69 to 107 s each on 8 vCPUs (AMD EPYC).", "rev-vdW-DF2 and RPBE single points (117 atoms): 24 s on 8 vCPUs (AMD EPYC).", "HSE06 single point (117 atoms): 20 s on one H200.", "ωB97M-V single point (117 atoms): 20 s on one H200."]}